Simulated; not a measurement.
{"formula": "LiCoPdO4", "space_group": "Imma", "property": "spin–orbit splittings at the band edges", "method": {"name": "r²SCAN with spin–orbit coupling", "program": "dft", "known_error": "In our tests on 11 semiconductors with no atom heavier than tellurium, r²SCAN's split-off energies were typically 5% under the measured ones (in Carrier and Wei, arXiv:cond-mat/0403409), while its gaps are usually too narrow, and its spin splittings have had only one test against measurement (Sakano et al., arXiv:1205.3005)."}, "notes": ["The bands, and so the gap, were made self-consistent with spin–orbit coupling, with no atom moved.", "The crystal has an inversion, which with time reversal keeps every level twofold, so no band's spins are split.", "Coordinates of k are in the reciprocal axes of the conventional cell.", "The remaining notes are on the crystal's structure and ground state.", "In a compound of low-spin Fe, Co or Ni without moments, the gap in r²SCAN+U can be too wide as well as too narrow."], "structure": {"cell": {"a": 5.681, "b": 5.96, "c": 8.25}, "sites": [["Li", "4e", 0, 0.25, 0.6331], ["Co", "4c", 0.25, 0.25, 0.25], ["Pd", "4a", 0, 0, 0], ["O", "8h", 0, 0.0343, 0.2417], ["O", "8i", 0.2336, 0.25, 0.0181]], "relaxed_in": "r²SCAN+U (U = 2.3 eV on Co)", "starting_structure": "a guess, made by putting other elements into another crystal's structure, and relaxing or resizing it with learned potentials"}, "values": {"r²SCAN_gap_without_the_coupling_eV": 0.9, "r²SCAN_gap_with_the_coupling_eV": 0.91, "valence_top_at": "zone-boundary point k = (0, 0, 1)", "conduction_bottom_at": "zone-boundary point k = (0, 0, 1)", "valence_spin_splitting_meV": 0, "valence_spin_splitting_coefficient_α_eV_Å": 0, "conduction_spin_splitting_meV": 0, "conduction_spin_splitting_coefficient_α_eV_Å": 0}, "ground_state": {"method": "r²SCAN+U", "program": "dft", "energy_above_hull_meV_per_atom": 0, "magnetic_order": "none"}, "notes_on_the_results": {"notes": ["Without the coupling, neither edge is a threefold level that lies clear of the other bands, so no split-off energy is given."]}, "run_times": {"this_property": ["r²SCAN single point, 2 runs (14 atoms): 6 s (4×4×4 k-mesh) and 14 s (300 k-points) on 4 vCPUs (Intel Xeon).", "r²SCAN single point with band energies (14 atoms, 192 k-points, bands at 176 k-points): 10 s on 16 vCPUs (Intel Xeon).", "r²SCAN single point with band energies (14 atoms, 192 k-points, bands at 4 k-points): 10 s on 4 vCPUs (Intel Xeon).", "r²SCAN+SOC single point with band energies (14 atoms, 5×5×5 k-mesh, with a search for the band edges over many further k-points): 10 s on 16 vCPUs (AMD EPYC).", "Together these used 7.3 vCPU-minutes."]}}